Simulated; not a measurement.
{"formula": "MgAl2S4", "space_group": "Pnma", "property": "point defect", "of": {"defect": "Li on Mg's site"}, "method": {"name": "r²SCAN supercell at one k-point, searched from several starting structures in PBEsol, corrected for its size, and set against HSE06's band edges", "program": "VASP 6.6.1, with our DFT code for the band edges and the permittivity, and pydefect 0.10.1 for the correction", "known_error": "Twenty-four acceptors' levels were 0.26 eV from measured ones on average, and mostly too deep, and localised holes were up to 0.8 eV too deep; formation energies were 0.5 eV off for Schottky and Frenkel pairs, nearly all in halides, and a like calculation of neutral oxygen vacancies was 0.8 eV off."}, "notes": ["Charges from +3 to −1 were calculated, in a supercell of 112 atoms whose images lie 13.9 Å apart. There, at one mean-value k-point, away from Γ, VASP relaxed 14 defect structures with PBEsol, and then, with r²SCAN, the best at each charge that the defect held. A relaxation stops, often at its first step in the second functional, once it is predicted to gain under 4 meV more in the first or 8 meV in the second, and that gain is counted. One that runs out of steps may have up to 50 meV left. The size correction (after Kumagai and Oba) uses a static permittivity of 9.3 to 10.1 by axis.", "This Li has no valence electron left to give once the defect's charge is −1, so at +1 the further holes are on the host's atoms. Only the nearest neighbours are listed, so longer bonds may be left out. HSE06 often makes so wide a gap too narrow, by a few tenths of an eV or, in the widest, by over 2 eV, so levels may lie further from one edge or both than is given, and one just inside the true gap may be missed. The edges' error also passes into the formation energies of charged states, and of those with a shallow or localised carrier.", "The remaining notes are on the crystal's structure and ground state.", "The gap in r²SCAN is typically 20 to 30% too narrow, by our tests."], "caution": "Some of these results are doubtful; see the notes after them.", "values": {"host_band_gap_eV": 4.06, "stable_charges": [1, 0, -1], "transition_levels": [{"charges": "+1/0", "above_valence_band_eV": null, "below_conduction_band_eV": null}, {"charges": "0/-1", "above_valence_band_eV": 0.89, "below_conduction_band_eV": 3.17, "kind": "hole localised at the defect"}], "formation_energy_with_fermi_level_at_valence_band_top_eV": {"+1": 1.11, "0": 1.32, "-1": 2.21}, "formation_energy_with_fermi_level_in_mid_gap_eV": 0.18, "growth_for_these_energies": {"favours_the_defect": "most", "chemical_potentials_from_elements_at_0_K_eV": {"Li": -2.79, "Mg": -3.59}, "in_equilibrium_with": ["elemental S", "solid Al₂S₃ from the Materials Project", "solid LiAlS₂ from the Materials Project"]}, "unpaired_electrons": {"+1": 0, "0": 1, "-1": 0}, "capture_of_a_carrier": {"charge_before": 0, "captures": "electron", "zero_phonon_line_eV": 3.17, "relaxation_energy_eV": 0.72, "mean_phonon_energy_meV": 39, "huang_rhys_factor": 18.7, "classical_barrier_to_nonradiative_capture_eV": 2.06, "emission_peak_if_radiative_eV": 2.44, "emission_width_at_300_K_eV": 0.5}}, "structure": {"cell": {"a": 12.549, "b": 7.234, "c": 5.925}, "sites": [["Mg", "4c", 0.2347, 0.25, 0.4979], ["Al", "4a", 0, 0, 0], ["Al", "4c", 0.4149, 0.25, 0.91], ["S", "4c", 0.0739, 0.25, 0.7711], ["S", "4c", 0.4158, 0.25, 0.2868], ["S", "8d", 0.158, 0.5048, 0.2396]], "relaxed_in": "r²SCAN", "starting_structure": "a measured one from the Crystallography Open Database"}, "ground_state": {"method": "r²SCAN", "program": "our DFT code", "energy_above_hull_meV_per_atom": 0, "magnetic_order": "none"}, "notes_on_the_results": {"notes": ["Aligned by the mean electrostatic potential, HSE06's valence-band top lies 0.44 eV below r²SCAN's, and its conduction-band bottom 0.08 eV above r²SCAN's, whose gap is 3.53 eV with the supercell's settings. Unless it is said below, a deep level stays put while those edges move, so its depth changes by that edge's shift.", "The level (+1/0) isn't settled, since if the localised hole comes out too deep, it comes out too near the valence band. The crossing (+1/−1) doesn't depend on that, and lies 0.55 eV above the valence-band top. At the level (0/−1) the hole is localised on a single S (one with 2 Al, 1 Li and 1 Mg neighbours). Its energy is taken from the orbital that it empties, in the distorted cell with that orbital filled, since r²SCAN would spread it out, and moves with the valence-band top from r²SCAN to HSE06.", "At a charge of −1, it has 6 S at 2.58 to 2.68 Å, where Mg had 6 S at 2.58 to 2.65 Å. At a charge of +1, it has 6 S at 2.43 to 2.71 Å, where Mg had 6 S at 2.58 to 2.65 Å, and 2 S atoms have moved 0.8 Å off their sites, and two S have formed a bond of 2.11 Å. At a charge of 0 the defect has the localised hole. 63% of its orbital is on one S, with 20% on another S nearby. The first S's 2 bonds to Al, of 2.22 to 2.40 Å, lengthen by 0.06 Å, its bond to Mg, of 2.53 Å, lengthens by 0.10 Å, and its bond to Li, of 2.67 Å, lengthens by 0.55 Å. The S moves 0.34 Å relative to those neighbours.", "At a charge of 0 the defect can capture an electron from the conduction-band bottom, which frees 3.17 eV. The atoms then move, by 2.8 amu^½ Å in mass-weighted distance, and give 0.72 eV to phonons, so the emission peaks at 2.44 eV. Of that relaxation, 0.14 eV is the correction for the cell's size, mostly for the ions' polarisation beyond it. The motion and its forces are only those within the cell. By the forces that set off that motion, the phonons' mean energy is 39 meV, and so the Huang–Rhys factor is 19. That makes the band 0.39 eV wide at half its height in the cold, and 0.50 eV at 300 K. The two states' parabolas cross 2.1 eV up, which is the classical barrier to capture without light. Any error in HSE06's gap passes into these energies. Stiff modes rule the phonons' mean energy, so the Huang–Rhys factor is a lower bound. In our tests in GaN, this method's emission peaks were 0.15 to 0.9 eV too low.", "By this method a hole also traps itself in the perfect crystal, by 0.26 eV, so no more than the rest of its depth binds it to the defect.", "These numbers aren't settled, and are only for information. Counted from the valence-band top, the runs put the level (+1/0) at 0.21 eV.", "With the Fermi level less than 1.85 eV below the conduction-band bottom its energy is below zero, so it would form until it had pushed the Fermi level back.", "The remaining notes are on the crystal's structure and ground state.", "Only estimates put some other structures of this formula higher, so one may still be lower. They rest on stored DFT results in ABINIT's r²SCAN, shifted by a fit to the scale of our DFT code's r²SCAN. Only the shift depends on structures that a learned potential relaxed."]}, "run_times": {"this_property": ["Our DFT code, r²SCAN single point (28 atoms, 16 k-points): 13 s on 4 vCPUs (AMD EPYC).", "Our DFT code, HSE06 single point with band energies (28 atoms, 18 k-points, bands at 4 k-points): 3.2 min on 16 vCPUs (AMD EPYC).", "Our DFT code, r²SCAN single point with band energies (28 atoms, 40 k-points, bands at 4 k-points): 18 s on 4 vCPUs (AMD EPYC).", "Our DFT code, r²SCAN DFPT Γ-point phonons, permittivity and Born charges with their ground state (28 atoms, 16 k-points, further k-points of its own for the field's response): 67 s on 16 vCPUs (AMD EPYC).", "pydefect, finite-size charge corrections, 19 runs: 2 to 4 s each on 4 vCPUs, summing to 47 s.", "Its runs, timed or not, include those on the perfect crystal, and any on an element, but not those behind its hull of competing phases."]}}